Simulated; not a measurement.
{"formula": "HfZr2Ni3PdAs4", "space_group": "Pm", "property": "orbital make-up of the electronic states", "method": {"name": "r²SCAN, with Löwdin's projections of the states", "program": "our DFT code", "known_error": "In our tests on 61 crystals, our DFT code and VASP agreed within 0.05 eV on a centre and 1 point on a share nine times in ten, but another choice of orbitals often changes a share by 10 to 60% of itself, and typically moves a centre by 0.1 eV, or by 0.3 for an early metal's d and 0.7 for a metal's p."}, "notes": ["Our DFT code projects the states on free atoms' orbitals, made orthogonal by Löwdin's method, and our own script averages over energy, so counts and shares are approximate.", "A shell's centre is the mean energy of the middle 80% of its filled states, over all its element's atoms, and its marks are the means around their 10% and 90% points. Its count includes its share of the bonds, so a formally empty shell has one too.", "Energies are from the Fermi level, and states are counted down to −12 eV, or −17 for Hf 5d, Zr 4d, As 4s and As 4p. A shell may have gaps between its marks, so its centre is a mean and needn't be a level. Weight in a distant band can pull a mark far out, and the centre too.", "Densities of states are of both spins, and are converged to about 5%, except beside narrow peaks and in dips. Those at the Fermi level are averaged over about 0.1 eV, so beside a steep edge they take in its tail.", "The rest of the states lies in shells that aren't named, such as most elements' outer s, or in no orbital, as between the atoms. Most metals' empty p shells aren't projected on, so their neighbours' counts and shares take in part of that weight.", "These states are calculated without spin–orbit coupling, which would split Hf 5d."], "values": {"filled_shells": {"Hf 5d": {"electrons_per_atom": 3.1, "centre_eV": -3.32, "lower_mark_eV": null, "upper_mark_eV": -0.9}, "Zr 4d": {"electrons_per_atom": 3.2, "centre_eV": -3.06, "lower_mark_eV": null, "upper_mark_eV": -0.7}, "Ni 3d": {"electrons_per_atom": 8.9, "centre_eV": -2.24, "lower_mark_eV": -4.0, "upper_mark_eV": -1.0}, "Pd 4d": {"electrons_per_atom": 9.2, "centre_eV": -3.81, "lower_mark_eV": -5.7, "upper_mark_eV": -1.8}, "As 4s": {"electrons_per_atom": 1.5, "centre_eV": -12.26, "lower_mark_eV": -13.0, "upper_mark_eV": -8.5}, "As 4p": {"electrons_per_atom": 3.8, "centre_eV": -4.39, "lower_mark_eV": -6.4, "upper_mark_eV": -1.4}}, "states_at_the_fermi_level_per_eV_per_atom": 0.14, "mean_states_per_eV_per_atom_in_ranges_from_the_fermi_level": {"−1.5 to 0 eV": 0.61, "−0.3 to 0 eV": 0.15, "0 to 0.3 eV": 0.44, "0 to 1.5 eV": 0.49}, "shares_at_the_fermi_level_percent": {"Ni 3d": 32, "Zr 4d": 28, "As 4p": 17, "Hf 5d": 12, "Pd 4d": 4, "As 4s": 1, "the rest": 5}, "states_at_the_fermi_level_per_eV_per_atom_of_its_element": {"Hf 5d": 0.19, "Zr 4d": 0.21, "Ni 3d": 0.17, "Pd 4d": 0.067, "As 4s": 0.005, "As 4p": 0.068}}, "structure": {"cell": {"a": 6.548, "b": 3.824, "c": 7.317, "beta": 90.16}, "sites": [["Hf", "1a", 0, 0, 0], ["Zr", "1b", 0.058, 0.5, 0.3817], ["Zr", "1b", 0.5456, 0.5, 0.5102], ["Ni", "1a", 0.3632, 0, 0.2522], ["Ni", "1a", 0.9046, 0, 0.6353], ["Ni", "1b", 0.1498, 0.5, 0.7536], ["Pd", "1b", 0.6691, 0.5, 0.1205], ["As", "1a", 0.2704, 0, 0.5904], ["As", "1a", 0.7648, 0, 0.3272], ["As", "1b", 0.2853, 0.5, 0.0624], ["As", "1b", 0.7787, 0.5, 0.7989]], "relaxed_in": "r²SCAN", "starting_structure": "a calculated one from the Open Quantum Materials Database"}, "ground_state": {"method": "r²SCAN", "program": "our DFT code", "energy_above_hull_meV_per_atom": 38, "magnetic_order": "none"}, "notes_on_the_results": {"notes": ["Part of Hf 5d lies far down, among the s bands, which pull its lower mark down to −8.6 eV, so that isn't given as a value.", "Part of Zr 4d lies far down, among the s bands, which pull its lower mark down to −7.9 eV, so that isn't given as a value.", "Within 1.5 eV of the Fermi level the density of states, per eV and atom and averaged over about 0.1 eV, is highest (1.09) at −0.75 eV. Within 1.5 eV of the Fermi level it is lowest (0.12) at −0.05 eV."]}, "run_times": {"this_property": ["Our DFT code, r²SCAN single point with density of states (11 atoms, 270 k-points, 1,530-point k-mesh for the density of states): 1.9 min on 16 vCPUs (AMD EPYC)."]}}